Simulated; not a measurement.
{"formula": "K3TlCe2S6", "space_group": "C2/m", "property": "orbital make-up of the electronic states", "method": {"name": "r²SCAN+rVV10, with Löwdin's projections of the states", "program": "our DFT code", "known_error": "In our tests on 61 crystals, our DFT code and VASP agreed within 0.05 eV on a centre and 1 point on a share nine times in ten, but another choice of orbitals often changes a share by 10 to 60% of itself, and typically moves a centre by 0.1 eV, or by 0.3 for an early metal's d and 0.7 for a metal's p."}, "notes": ["Our DFT code projects the states on free atoms' orbitals, made orthogonal by Löwdin's method, and our own script averages over energy, so counts and shares are approximate.", "A shell's centre is the mean energy of the middle 80% of its filled states, over all its element's atoms, and its marks are the means around their 10% and 90% points. Its count includes its share of the bonds, so a formally empty shell has one too.", "Energies are from the valence-band top, and states are counted down to −12 eV, or −17 for K 3p, Tl 6s, Tl 6p, Ce 5d and S 3p. A shell may have gaps between its marks, so its centre is a mean and needn't be a level. Weight in a distant band can pull a mark far out, and the centre too.", "The shares of the highest filled and the lowest empty state are means over any states that are degenerate with them. Those within 0.3 eV can differ, since a flatter band nearby can outweigh that state.", "The rest of the states lies in shells that aren't named, such as most elements' outer s, or in no orbital, as between the atoms. Most metals' empty p shells aren't projected on, so their neighbours' counts and shares take in part of that weight.", "The d shell of Ce is wide enough to take in part of the neighbours' states, so its weight in the filled states can be too high.", "These states are calculated without spin–orbit coupling, which would split Ce 4f and Tl 6p.", "The remaining notes are on the crystal's structure and ground state.", "r²SCAN leaves the 4f electron of trivalent Ce at the Fermi level, which can make an insulator a metal. A partly filled 4f shell has several states in r²SCAN, and a calculation can end in one that is up to 0.1 eV per atom above the lowest.", "With spin–orbit coupling a gap in r²SCAN+rVV10 is usually too narrow, so it needn't be nearer the real one than the gap without."], "caution": "The crystal's structure or ground state is in some doubt; see the notes after the results.", "values": {"filled_shells": {"K 3p": {"electrons_per_atom": 6.0, "centre_eV": -13.49, "lower_mark_eV": -13.8, "upper_mark_eV": -12.9}, "Tl 6s": {"electrons_per_atom": 1.9, "centre_eV": -3.79, "lower_mark_eV": -5.1, "upper_mark_eV": -0.2}, "Tl 6p": {"electrons_per_atom": 1.0, "centre_eV": null, "lower_mark_eV": null, "upper_mark_eV": -1.5}, "Ce 5d": {"electrons_per_atom": 2.1, "centre_eV": null, "lower_mark_eV": null, "upper_mark_eV": -1.4}, "Ce 4f": {"electrons_per_atom": 1.0, "centre_eV": -1.42, "lower_mark_eV": -2.3, "upper_mark_eV": -0.5}, "S 3p": {"electrons_per_atom": 4.7, "centre_eV": -2.02, "lower_mark_eV": -3.1, "upper_mark_eV": -1.1}}, "shares_within_0.3_eV_of_the_valence_band_top_percent": {"S 3p": 49, "Tl 6s": 24, "Ce 4f": 14, "Ce 5d": 9, "the rest": 4}, "shares_within_0.3_eV_of_the_conduction_band_bottom_percent": {"Ce 4f": 96, "S 3p": 2, "Ce 5d": 1, "the rest": 1}, "shares_of_the_highest_filled_state_percent": {"S 3p": 46, "Ce 4f": 24, "Tl 6s": 21, "Ce 5d": 7, "the rest": 3}, "shares_of_the_lowest_empty_state_percent": {"Ce 4f": 99, "the rest": 1}}, "structure": {"cell": {"a": 18.623, "b": 4.172, "c": 8.789, "beta": 103.11}, "sites": [["K", "2a", 0, 0, 0], ["K", "4i", 0.3475, 0, 0.6611], ["Tl", "2c", 0, 0, 0.5], ["Ce", "4i", 0.332, 0, 0.1668], ["S", "4i", 0.1752, 0, 0.6338], ["S", "4i", 0.1772, 0, 0.0554], ["S", "4i", 0.4736, 0, 0.2355]], "relaxed_in": "r²SCAN+rVV10", "starting_structure": "a calculated one from the Alexandria database"}, "ground_state": {"method": "r²SCAN+rVV10", "program": "our DFT code", "energy_above_hull_meV_per_atom": 37, "magnetic_order": "none"}, "notes_on_the_results": {"notes": ["Part of Tl 6p lies far down, among the s bands, which pull its lower mark down to −11.6 eV, and can pull its centre too, which comes out at −3.80 eV, so neither is given as a value.", "Part of Ce 5d lies far down, among the s bands, which pull its lower mark down to −11.8 eV, and can pull its centre too, which comes out at −3.68 eV, so neither is given as a value.", "The highest energy at which K 3p holds most of the states is −12.87 eV, and the next band begins 0.40 eV above that.", "The remaining notes are on the crystal's structure and ground state.", "In r²SCAN+rVV10, a gap as narrow as this crystal's is often half the real one, or less.", "Its Ce comes out tetravalent, with no moment, which is doubtful in a compound without N, O, F or Cl: in our tests Ce was trivalent in all 30 such compounds that had a gap and a measured structure, though most of their formulas ask for that. So the real crystal, if it exists, may have moments on Ce, and then a narrower gap or none, whatever the method's usual error."]}, "run_times": {"this_property": ["Our DFT code, r²SCAN+rVV10 single point with density of states (12 atoms, 196 k-points, 1,372-point k-mesh for the density of states): 1.8 min on 16 vCPUs (Intel Xeon)."]}}